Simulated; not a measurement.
{"material": "amorphous SiO₂/largely crystalline HfO₂ with an oxide layer of 50% Sn and 50% W, at 10.9×10¹⁴ cations/cm²", "family": "thinner and thicker dipole layers between amorphous silica and largely crystalline hafnia", "design": {"dopant": "W", "codopant": "Sn", "share": 50, "cations": 12}, "added_cations_1e14_per_cm2": {"Sn": 5.44, "W": 5.44}, "method": "Learned potentials made this structure. NEP89 quenched the two films, and PET-MAD relaxed them, and then, with every mass set to 25 u, melted the middle of the stack at 5000 K, held it at 3200 K for 4.5 ps, cooled it to 1400 K in 9 ps and then to 100 K, and relaxed it. r²SCAN at 500 eV (PAW, Γ point, dipole correction) then relaxed it for up to 12 steps, towards 0.12 eV/Å. Atoms tagged 0 stayed where the potentials put them, and those tagged 2 moved as one body. The undoped stacks' and crystalline oxides' values were calculated beforehand in the DFT code, with the same PAW files. A threshold shift is the vacuum step of a blank, which is the same stack with a layer of HfO₂, less this stack's. The blank's layer has as many cations as this one. What HSE06 adds to the blank is taken from a blank with eight. No cell was tested for whether bonds still join the silica to the hafnia.", "check_against_measurements": "At this dose the method failed its check. With La, Al and Y, mean shifts from the blank were 0.37 V off, where predicting no shift gives 0.29, though the three came out in the measured order. From the stack with no layer, which wasn't the check's zero, they were 0.20 V off. The measured values were interpolated or scaled from other doses, and the other elements and quantities are unchecked at this one. No measured shift was compared for Sn. No measured shift was compared for W.", "limits": "There is no silicon channel, gate metal or fixed charge, and the layer was put at the interface by hand. The potentials have no explicit long-range electrostatics. PET-MAD's energies favour large dipoles more than r²SCAN's do, so it probably exaggerates differences between layers. The slab's free faces can set its gap. The melt's height is fixed by an assumed volume for each oxide, which the added thickness mostly repeats.", "note": "This is one small glass. Its step scatters from glass to glass by 0.6 to 1.2 V, depending on the layer, so only the mean of many is a prediction. A state's shares are as the DFT code divides it among the atoms, and another division would give other shares.", "zero_of_the_shifts": "The blank only adds HfO₂ to HfO₂, which should shift nothing, yet its vacuum step lies 0.41 ± 0.05 V from that of the stack with no layer, for an unknown cause. So the zero of these shifts is unsure by about that much, and those from the blank were mostly more negative than the measured ones.", "threshold_shift_of_all_cells_V": {"mean": -0.424, "standard_error": 0.084, "cells": 115, "mean_from_the_stack_with_no_layer": -0.031}, "r2SCAN": {"vacuum_step_hafnia_less_silica_eV": -0.87, "slab_gap_eV": 2.897, "highest_filled_state_shares": {"O": 0.95, "Si": 0.0, "Hf": 0.05, "Sn": 0.0, "W": 0.0}, "lowest_empty_state_shares": {"O": 0.41, "Si": 0.02, "Hf": 0.01, "Sn": 0.08, "W": 0.49}, "threshold_shift_V": -0.582, "largest_force_left_eV_per_angstrom": 0.232, "dopants": {"Sn": {"effective_coordination_number": 5.47, "oxygen_bond_angstrom": 2.04, "share_of_its_oxygens_on_Si": 0.1, "share_of_its_oxygens_on_Hf": 0.48}, "W": {"effective_coordination_number": 4.23, "oxygen_bond_angstrom": 1.804, "share_of_its_oxygens_on_Si": 0.12, "share_of_its_oxygens_on_Hf": 0.25}}, "Si_O_Si_bridges": 45, "oxygens_on_one_Si": 6, "O_O_bonds": 0}, "structure_from_the_learned_potentials": {"cell_angstrom": [10.5, 10.5, 32.0], "elements": "O Si O Si O O Si Si O Si O Si O O O O Si O O O O Si Si O O O Si O O O O O Si O O O O Si O O O O Si O O Si Si Si O O O Si O O Si O O O O O O Si Si O O O O O Si Si Si Si O O O O O Hf O Hf O Hf O O O O Hf O O O Hf O O O Hf Hf O O O O O Hf O O O Hf O O O O O Hf Hf Hf Hf Hf Hf O O Hf O O O O Hf Hf O Hf O O Hf O Hf O O O O Hf Hf Hf O O O O O O O Sn W O O O O O O O O O W W O O Sn W O Sn Sn O O O O Sn O W O O W O O O Sn O O O O O", "tags": "110001111000001110101000011001101010100010010100000011001001111111111100121211121111221212211211111221221222122112122122212212122222111122121211111111111111111111111111111111111111111111", "positions_angstrom": [[9.706, 9.758, 11.869], [6.97, 2.328, 11.371], [5.775, 4.204, 5.643], [0.482, 7.724, 6.287], [7.397, 4.171, 7.653], [2.745, 3.755, 10.124], [5.417, 10.369, 10.938], [4.148, 8.065, 11.987], [6.355, 3.488, 12.297], [7.151, 4.893, 6.206], [1.87, 5.605, 8.522], [2.647, 4.184, 8.532], [4.549, 8.046, 6.545], [10.038, 4.964, 7.518], [7.04, 2.587, 9.766], [6.537, 5.245, 10.518], [6.244, 6.703, 9.932], [0.224, 9.252, 5.742], [7.573, 7.641, 9.811], [6.677, 8.81, 7.657], [5.851, 1.216, 11.644], [1.114, 0.074, 6.195], [10.056, 5.0, 5.887], [2.691, 8.866, 8.448], [0.391, 0.531, 7.563], [1.481, 5.534, 11.636], [2.694, 4.404, 11.65], [0.072, 7.45, 7.862], [1.223, 1.496, 5.414], [10.09, 6.075, 9.962], [10.068, 3.406, 13.774], [8.544, 4.627, 5.382], [2.763, 9.496, 9.921], [0.797, 4.043, 5.406], [2.382, 3.474, 12.933], [3.434, 2.932, 5.698], [6.709, 10.037, 9.995], [5.918, 7.465, 7.176], [4.088, 4.281, 7.797], [10.306, 6.548, 5.404], [2.659, 4.122, 16.254], [8.363, 1.619, 7.748], [0.286, 5.98, 8.543], [10.07, 3.78, 11.169], [2.669, 10.062, 6.248], [8.029, 6.279, 13.34], [9.507, 0.617, 8.37], [7.537, 9.067, 9.003], [5.611, 6.534, 8.468], [2.092, 7.518, 6.235], [8.942, 9.605, 8.475], [4.738, 3.371, 6.601], [8.397, 2.001, 12.083], [9.757, 1.086, 9.888], [7.131, 2.637, 8.138], [1.788, 3.089, 7.66], [9.275, 5.944, 12.375], [5.706, 2.26, 7.371], [6.842, 6.506, 6.239], [3.602, 7.474, 13.371], [4.085, 10.447, 9.998], [9.852, 2.686, 12.342], [5.796, 4.93, 11.94], [5.149, 7.279, 10.969], [4.188, 5.012, 11.895], [2.838, 8.363, 11.068], [5.031, 9.417, 12.193], [1.412, 10.282, 10.308], [0.136, 0.385, 11.038], [10.382, 5.35, 11.359], [1.808, 2.898, 6.023], [3.081, 8.616, 6.882], [0.353, 0.419, 20.816], [2.089, 9.065, 26.613], [4.264, 0.62, 20.757], [5.59, 9.063, 26.609], [7.978, 4.464, 17.248], [2.035, 9.393, 21.265], [7.052, 7.0, 18.092], [3.84, 2.666, 26.176], [8.964, 2.761, 22.31], [3.868, 1.747, 22.467], [5.868, 9.793, 19.269], [5.576, 2.902, 22.811], [3.842, 4.135, 24.785], [7.342, 4.134, 24.794], [5.48, 4.322, 21.22], [2.098, 6.622, 26.558], [5.483, 0.315, 22.989], [0.339, 4.138, 24.797], [7.339, 2.661, 26.18], [1.936, 9.734, 14.478], [4.2, 7.477, 18.284], [9.089, 6.621, 26.565], [2.11, 4.319, 21.316], [0.394, 1.698, 22.463], [2.1, 7.962, 22.75], [5.837, 8.032, 22.627], [1.908, 5.449, 22.984], [2.093, 3.814, 26.605], [7.344, 1.409, 24.594], [10.15, 1.317, 18.979], [3.848, 6.663, 24.599], [0.332, 1.412, 24.599], [9.047, 8.007, 22.759], [5.592, 5.252, 25.082], [0.337, 9.384, 24.8], [7.343, 6.662, 24.603], [6.875, 1.333, 17.717], [3.838, 9.383, 24.793], [9.088, 3.813, 26.613], [9.248, 4.15, 20.87], [0.311, 6.825, 22.494], [3.841, 7.914, 26.186], [5.591, 1.402, 19.158], [0.339, 7.917, 26.193], [9.09, 5.254, 25.089], [2.116, 0.281, 22.798], [5.591, 1.37, 26.545], [7.34, 7.914, 26.19], [3.839, 1.408, 24.594], [9.264, 0.289, 22.958], [7.342, 9.381, 24.795], [5.591, 6.619, 26.559], [9.154, 9.501, 21.351], [0.338, 2.666, 26.183], [7.814, 9.258, 16.747], [5.591, 10.497, 25.076], [0.342, 6.664, 24.608], [9.088, 9.065, 26.617], [2.088, 0.001, 25.082], [5.587, 3.811, 26.606], [7.476, 6.724, 22.403], [1.435, 9.933, 17.01], [0.576, 2.977, 20.846], [9.137, 5.467, 22.929], [2.088, 1.374, 26.55], [9.088, 0.001, 25.083], [7.213, 1.703, 22.493], [2.093, 5.254, 25.083], [2.499, 7.682, 16.335], [9.086, 1.37, 26.556], [5.36, 4.828, 19.121], [7.433, 5.188, 20.977], [9.903, 0.945, 16.858], [7.673, 8.126, 20.593], [0.344, 8.334, 21.029], [7.958, 0.656, 16.223], [5.461, 6.175, 17.962], [2.108, 2.817, 22.804], [4.153, 10.079, 17.108], [7.346, 0.121, 21.291], [7.944, 7.911, 13.27], [4.184, 2.455, 18.106], [3.882, 8.505, 21.122], [6.497, 5.904, 13.024], [9.056, 2.845, 19.323], [5.236, 5.578, 16.378], [2.636, 3.308, 17.851], [3.028, 8.894, 17.626], [7.731, 10.295, 14.326], [1.131, 5.901, 14.383], [3.959, 7.049, 22.574], [0.961, 0.38, 15.519], [10.066, 0.379, 14.352], [5.589, 9.553, 21.313], [1.936, 7.649, 14.441], [10.284, 8.319, 14.364], [8.355, 5.608, 14.775], [3.803, 5.644, 21.18], [1.417, 2.053, 18.186], [1.39, 3.96, 14.611], [5.68, 5.549, 22.924], [8.732, 4.079, 15.776], [2.345, 4.534, 19.063], [0.294, 5.506, 20.896], [9.065, 9.339, 13.56], [7.977, 2.491, 15.331], [9.066, 10.079, 19.262], [0.469, 1.514, 12.123], [7.549, 8.889, 18.651], [2.34, 9.292, 19.229], [1.766, 1.928, 15.301], [6.498, 2.528, 20.524], [3.784, 3.143, 20.939], [10.47, 3.997, 16.231]]}, "structure_after_r2SCAN": {"cell_angstrom": [10.5, 10.5, 32.0], "elements": "O Si O Si O O Si Si O Si O Si O O O O Si O O O O Si Si O O O Si O O O O O Si O O O O Si O O O O Si O O Si Si Si O O O Si O O Si O O O O O O Si Si O O O O O Si Si Si Si O O O O O Hf O Hf O Hf O O O O Hf O O O Hf O O O Hf Hf O O O O O Hf O O O Hf O O O O O Hf Hf Hf Hf Hf Hf O O Hf O O O O Hf Hf O Hf O O Hf O Hf O O O O Hf Hf Hf O O O O O O O Sn W O O O O O O O O O W W O O Sn W O Sn Sn O O O O Sn O W O O W O O O Sn O O O O O", "tags": "110001111000001110101000011001101010100010010100000011001001111111111100121211121111221212211211111221221222122112122122212212122222111122121211111111111111111111111111111111111111111111", "positions_angstrom": [[9.738, 9.671, 11.843], [7.061, 2.341, 11.387], [5.775, 4.204, 5.643], [0.482, 7.724, 6.287], [7.397, 4.171, 7.653], [2.81, 3.757, 10.102], [5.458, 10.39, 10.964], [4.292, 8.037, 11.957], [6.437, 3.493, 12.311], [7.151, 4.893, 6.206], [1.87, 5.605, 8.522], [2.647, 4.184, 8.532], [4.549, 8.046, 6.545], [10.038, 4.964, 7.518], [7.081, 2.583, 9.771], [6.669, 5.234, 10.5], [6.347, 6.674, 9.893], [0.224, 9.252, 5.742], [7.663, 7.615, 9.738], [6.677, 8.81, 7.657], [5.958, 1.215, 11.668], [1.114, 0.074, 6.195], [10.056, 5.0, 5.887], [2.691, 8.866, 8.448], [0.391, 0.531, 7.563], [1.629, 5.54, 11.674], [2.844, 4.405, 11.616], [0.072, 7.45, 7.862], [1.223, 1.496, 5.414], [10.166, 6.031, 9.996], [10.357, 3.336, 13.8], [8.544, 4.627, 5.382], [2.821, 9.463, 9.934], [0.797, 4.043, 5.406], [2.603, 3.392, 12.837], [3.434, 2.932, 5.698], [6.725, 10.014, 10.008], [5.918, 7.465, 7.176], [4.088, 4.281, 7.797], [10.306, 6.548, 5.404], [3.278, 3.896, 16.103], [8.363, 1.619, 7.748], [0.286, 5.98, 8.543], [10.309, 3.722, 11.191], [2.669, 10.062, 6.248], [8.22, 6.163, 13.421], [9.507, 0.617, 8.37], [7.537, 9.067, 9.003], [5.611, 6.534, 8.468], [2.092, 7.518, 6.235], [8.942, 9.605, 8.475], [4.738, 3.371, 6.601], [8.506, 2.084, 12.099], [9.8, 1.05, 9.897], [7.131, 2.637, 8.138], [1.788, 3.089, 7.66], [9.415, 5.861, 12.391], [5.706, 2.26, 7.371], [6.842, 6.506, 6.239], [3.851, 7.329, 13.313], [4.115, 10.455, 10.03], [10.01, 2.654, 12.373], [5.938, 4.947, 11.935], [5.331, 7.298, 10.967], [4.332, 5.035, 11.826], [2.97, 8.3, 11.044], [5.09, 9.426, 12.208], [1.446, 10.195, 10.334], [0.167, 0.313, 11.035], [10.539, 5.308, 11.379], [1.808, 2.898, 6.023], [3.081, 8.616, 6.882], [1.439, 0.131, 20.735], [3.188, 8.776, 26.527], [5.126, 0.231, 20.712], [6.688, 8.774, 26.522], [8.478, 4.388, 17.303], [3.182, 9.129, 21.166], [7.88, 6.888, 17.878], [4.938, 2.377, 26.089], [10.026, 2.443, 22.242], [4.907, 1.458, 22.394], [6.872, 9.559, 19.237], [6.639, 2.616, 22.737], [4.941, 3.846, 24.698], [8.44, 3.845, 24.707], [6.551, 4.008, 21.144], [3.196, 6.333, 26.471], [6.515, 0.032, 22.888], [1.437, 3.849, 24.71], [8.437, 2.372, 26.093], [2.314, 9.533, 14.438], [5.062, 7.01, 18.025], [10.187, 6.332, 26.478], [3.187, 4.023, 21.199], [1.461, 1.39, 22.389], [3.234, 7.697, 22.666], [6.92, 7.735, 22.537], [3.022, 5.174, 22.883], [3.191, 3.525, 26.518], [8.442, 1.12, 24.507], [11.129, 1.174, 19.022], [4.946, 6.374, 24.512], [1.43, 1.123, 24.512], [10.133, 7.699, 22.655], [6.69, 4.964, 24.995], [1.435, 9.095, 24.713], [8.441, 6.373, 24.516], [7.696, 1.046, 17.69], [4.936, 9.094, 24.706], [10.186, 3.524, 26.526], [10.325, 3.907, 20.877], [1.434, 6.558, 22.411], [4.939, 7.626, 26.099], [6.405, 1.144, 19.102], [1.438, 7.628, 26.106], [10.188, 4.965, 25.002], [3.194, -0.005, 22.734], [6.689, 1.081, 26.459], [8.438, 7.625, 26.103], [4.937, 1.12, 24.507], [10.403, -0.028, 22.87], [8.44, 9.092, 24.708], [6.689, 6.33, 26.472], [10.268, 9.196, 21.253], [1.436, 2.377, 26.097], [8.869, 9.057, 16.68], [6.689, 10.208, 24.99], [1.44, 6.375, 24.521], [10.186, 8.776, 26.531], [3.186, -0.288, 24.995], [6.685, 3.522, 26.519], [8.56, 6.441, 22.314], [2.507, 9.984, 16.99], [1.612, 2.662, 20.72], [10.23, 5.167, 22.82], [3.186, 1.085, 26.463], [10.186, -0.288, 24.996], [8.266, 1.396, 22.406], [3.191, 4.965, 24.996], [2.996, 7.519, 16.265], [10.184, 1.082, 26.47], [6.353, 4.558, 19.066], [8.481, 4.873, 20.912], [10.716, 0.832, 16.939], [8.806, 7.794, 20.442], [1.478, 8.058, 20.966], [8.785, 0.46, 16.179], [6.453, 5.794, 17.792], [3.172, 2.546, 22.691], [5.146, 9.567, 16.902], [8.42, -0.269, 21.332], [8.205, 7.786, 13.604], [5.085, 2.196, 17.879], [4.982, 8.126, 20.984], [6.682, 5.899, 13.022], [9.987, 2.665, 19.307], [6.075, 5.108, 16.267], [3.564, 3.13, 17.703], [3.958, 8.488, 17.496], [8.127, 10.256, 14.304], [1.519, 5.69, 14.532], [5.046, 6.724, 22.492], [1.61, 0.206, 15.632], [10.428, -0.095, 14.728], [6.626, 9.258, 21.25], [2.234, 7.465, 14.414], [10.793, 8.05, 13.898], [8.605, 5.374, 14.777], [4.887, 5.304, 21.116], [2.302, 1.953, 18.072], [1.788, 3.76, 14.613], [6.754, 5.267, 22.836], [9.204, 3.943, 15.81], [3.39, 4.326, 18.972], [1.402, 5.221, 20.832], [9.403, 9.18, 13.588], [8.511, 2.334, 15.438], [10.068, 9.872, 19.219], [0.512, 1.384, 12.176], [8.552, 8.67, 18.582], [3.351, 8.942, 19.105], [2.242, 1.754, 15.066], [7.462, 2.117, 20.456], [4.859, 2.8, 20.79], [10.939, 3.812, 16.244]]}, "run_times": ["melt and quench of 2 cells with the learned potential PET-MAD, 64 runs (186 atoms): 2,515 to 9,291 s each on 4 vCPUs (AMD EPYC, Intel Xeon).", "r²SCAN relaxation, 127 runs (186 atoms): 167 to 864 s each on 16 vCPUs (AMD EPYC, Intel Xeon).", "HSE06 single point, 4 runs (186 atoms): 613 to 890 s each on 16 vCPUs (AMD EPYC)."]}